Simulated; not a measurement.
{"formula": "Cu2TcI6", "space_group": "R-3", "property": "altermagnetism and spin splitting", "method": {"name": "r²SCAN+rVV10", "program": "dft", "known_error": "Its classing of a given order agreed with a second analysis for all 137 antiferromagnets in our tests, so it is as sure as the calculated order and structure."}, "notes": ["These values belong to the calculated collinear order, which may well not be the real one, and another order would have others.", "The values leave out spin–orbit coupling.", "The remaining notes are on the crystal's structure and ground state.", "r²SCAN binds monovalent Cu in halides too weakly against divalent Cu and the metal, by 0.3 to 0.5 eV for each Cu atom in our tests against measurement. So it makes the real CuCl, CuBr and CuI unstable, and halides with less Cu too stable.", "The ground state's band edges weren't searched for again with spin–orbit coupling, so its gap with that may be too wide. The ground state's two gaps alone don't show whether spin–orbit coupling has inverted the bands.", "Without a U, the gap in r²SCAN+rVV10 of a compound with moments on an open d shell can be several times too narrow.", "With spin–orbit coupling a gap in r²SCAN+rVV10 is usually too narrow, unless the bands are inverted, so it needn't be nearer the real one than the gap without.", "r²SCAN+rVV10 can choose the wrong magnetic order, or give one to a crystal that really has none."], "caution": "The crystal's structure or ground state is in some doubt; see the notes after the results.", "values": {"is_altermagnet": false, "largest_spin_moment_within_a_sphere_μB": 2.18}, "structure": {"cell": {"a": 7.046, "c": 19.905}, "sites": [["Cu", "6c", 0, 0, 0.2615], ["Tc", "3a", 0, 0, 0], ["I", "18f", 0.0161, 0.3224, 0.081]], "relaxed_in": "r²SCAN+rVV10", "starting_structure": "a calculated one, made by putting other elements into a structure from the Materials Project or the Crystallography Open Database and relaxing it with the learned potential PET-OMat"}, "ground_state": {"method": "r²SCAN+rVV10", "program": "dft", "energy_above_hull_meV_per_atom": 27, "magnetic_order": "antiferromagnetic"}, "notes_on_the_results": {"notes": ["In the calculated order, spins are opposed in 2/3 of the Tc–Tc pairs at 7.05 Å and in 2/3 at 7.78 Å. The real crystal's pattern can be another.", "It isn't an altermagnet, since a translation takes one spin's atoms to the other's, which makes the two spins' bands the same at every k-point. None of the orders that were searched is one.", "The remaining notes are on the crystal's structure and ground state.", "In its magnetic order, a distortion shifts atoms by up to 0.01 Å, which is averaged out in the structure that is given."]}}